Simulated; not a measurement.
{"material": "amorphous Ta₅₆Ti₃₇Nb₇ oxide", "family": "amorphous high-κ oxides", "design": {"base": "Ta", "second": "Nb", "second_percent": 7, "third": "Ti", "third_percent": 37, "fourth": null, "fourth_percent": 0, "nitrogen": 0}, "nominal_atomic_percent": {"Nb": 2.11, "O": 69.83, "Ta": 16.89, "Ti": 11.16}, "method": "One cell of this glass, which learned potentials quenched from the melt and DFT then relaxed. One cell's values scatter about the glass's. Springs kept the hot anions from pairing. So fast a quench leaves more disorder than a real glass has, and the composition may really crystallise or unmix. VASP then calculated the cells in r²SCAN+rVV10 at one k-point, without spin. A cell counts as relaxed if no force is over 0.15 eV/Å. A learned potential proposes how the ions follow a strain or a field, and directions in which it slides are pinned. That can leave one cell's modulus a fifth too high. The moduli are Voigt's averages, an upper bound. Neighbours are counted within 1.32 times the cation's usual distance to its three nearest anions, and their means are over the cations. The mean bond length averages each kind of bond's median. The formation energy is from the elements' crystals and molecules, whose runs had their own cutoff and k-meshes, with no correction. The electrons' responses are plain r²SCAN's. The spectrum is of independent electrons on a finer mesh, with the empty bands raised by HSE06's shift. Tauc's line is fitted where α is 30,000 to 200,000 per cm, and no gap is given where it ends well below the cells' lowest transitions. The index is at 633 nm, from ε∞ in a finite field, with that spectrum's dispersion.", "check_against_measurements": {"summary": "Against measurements on dense films and bulk glasses of oxides and oxynitrides, this method's mean error, and its root-mean-square error in a change, were: density 1% low and 5% (45 cases); Young's modulus 18% low and 21% (29 cases); index 1% high and 3% (34 cases); dielectric constant κ 3% low and 37% (76 cases); Tauc gap 13% low and 23% (31 cases, and 1 with no value). Over amorphous materials of all sorts, they were 1% high and 2% for 50 bond lengths, and 1% high and 13% for 53 coordination numbers. No formation energy or thermal conductivity was compared.", "properties": {"density": {"bar": "met", "least_change_taken_as_resolved": "12%"}, "Young's modulus": {"bar": "missed, with an error in a change of 21% (23% among films), against a bar of 11% and 64% for predicting no change", "least_change_taken_as_resolved": "26%"}, "refractive index": {"bar": "missed, with an error in a change of 4.1% among films, against a bar of 3.5% and 19% for predicting no change", "least_change_taken_as_resolved": "7%"}, "dielectric constant κ": {"bar": "missed, with an error in a change of 37% (45% among films), against a bar of 15% and 90% for predicting no change", "least_change_taken_as_resolved": "57%"}, "Tauc gap": {"bar": "missed, with an error in a change of 23%, against a bar of 9% and 39% for predicting no change", "least_change_taken_as_resolved": "26%"}, "mean bond length": {"bar": "missed, with an error in a change of 2.7% among films, against a bar of 2% and 22% for predicting no change", "least_change_taken_as_resolved": "4%"}, "mean coordination number": {"bar": "missed, with an error in a change of 13% (15% among films), against a bar of 10% and 69% for predicting no change", "least_change_taken_as_resolved": "17%"}}}, "atoms_in_the_cell": {"Nb": 2, "O": 67, "Ta": 16, "Ti": 11}, "density_g_per_cm3": 6.187, "youngs_modulus_gpa": 104.361, "mean_coordination": 5.655, "mean_bond_length_angstrom": 1.956, "formation_energy_ev_per_atom": -3.096, "static_dielectric_constant": 22.273, "refractive_index": 2.209, "tauc_gap_ev": 4.28, "bulk_modulus_gpa": 80.264, "shear_modulus_gpa": 40.661, "electronic_dielectric_constant": 4.642, "hse06_gap_between_levels_at_gamma_ev": 4.379, "failures": [], "structure_from_the_learned_potential": {"cubic_cell_side_angstrom": 10.863, "positions_angstrom": {"Nb": [[1.297, 3.127, 0.236], [1.584, 4.047, 4.424]], "O": [[5.513, 0.969, 10.838], [2.062, 7.993, 7.302], [3.159, 3.892, 3.233], [6.349, 9.025, 10.747], [0.148, 6.917, 1.653], [9.031, 4.654, 10.568], [0.894, 5.555, 7.751], [3.562, 1.113, 7.423], [10.584, 3.519, 5.146], [8.287, 2.355, 9.298], [0.141, 9.015, 9.571], [2.206, 3.409, 6.233], [6.87, 6.652, 5.672], [10.804, 6.508, 10.105], [8.641, 1.803, 6.635], [4.733, 6.107, 8.912], [4.664, 9.001, 8.758], [7.889, 8.563, 2.885], [3.88, 0.853, 4.576], [3.185, 6.376, 1.721], [0.396, 10.592, 1.022], [10.382, 0.39, 4.767], [7.579, 6.623, 0.189], [2.297, 8.729, 0.861], [2.944, 0.2, 10.045], [3.391, 10.861, 2.222], [6.662, 4.544, 9.909], [7.967, 0.856, 4.093], [3.207, 8.961, 4.32], [5.882, 9.602, 4.888], [6.967, 4.068, 7.556], [5.609, 4.665, 3.984], [3.974, 6.542, 4.187], [9.339, 6.194, 5.06], [7.274, 8.293, 7.662], [10.507, 2.834, 0.985], [8.364, 10.163, 9.367], [8.365, 0.617, 0.839], [1.646, 3.091, 9.262], [10.321, 1.042, 9.89], [6.187, 6.316, 2.058], [6.296, 10.645, 2.557], [0.385, 4.622, 3.049], [1.766, 2.024, 4.172], [1.77, 5.785, 5.098], [5.98, 0.293, 8.299], [4.602, 4.57, 6.69], [5.162, 4.35, 1.15], [2.314, 7.186, 9.615], [8.743, 9.102, 5.419], [8.746, 5.948, 7.918], [2.425, 2.01, 1.258], [1.674, 4.848, 0.475], [10.234, 8.005, 7.166], [9.024, 8.469, 0.612], [8.732, 5.491, 2.141], [10.043, 3.52, 8.094], [10.126, 10.588, 7.4], [5.101, 8.484, 2.245], [1.62, 10.468, 6.066], [8.405, 3.388, 3.945], [5.214, 2.111, 2.512], [0.685, 1.775, 7.148], [0.768, 8.306, 5.01], [4.162, 7.237, 6.507], [7.481, 2.948, 1.165], [4.461, 2.878, 9.19]], "Ta": [[5.365, 4.377, 8.464], [8.507, 7.182, 6.585], [2.45, 7.559, 5.366], [4.423, 0.992, 9.17], [3.465, 1.914, 2.98], [1.749, 6.878, 0.672], [6.667, 9.507, 8.921], [9.861, 9.991, 10.628], [6.876, 8.01, 1.371], [5.235, 5.795, 5.407], [9.313, 1.943, 4.982], [4.575, 9.804, 3.41], [7.565, 9.902, 4.176], [2.331, 1.267, 6.029], [9.494, 4.881, 3.751], [0.599, 7.285, 8.465]], "Ti": [[8.947, 2.223, 0.137], [8.402, 4.238, 8.825], [9.894, 1.365, 8.091], [2.173, 10.485, 0.771], [4.562, 5.377, 2.523], [6.939, 4.807, 0.873], [9.489, 6.433, 0.555], [3.763, 7.562, 8.34], [10.699, 9.757, 5.863], [0.937, 3.692, 7.687], [6.53, 1.241, 1.411]]}}, "structure_relaxed_by_dft": {"cubic_cell_side_angstrom": 10.789, "positions_angstrom": {"Nb": [[1.298, 3.051, 0.368], [1.544, 3.893, 4.347]], "O": [[5.764, 0.94, 10.753], [1.802, 7.772, 7.27], [3.152, 3.793, 3.243], [5.804, 8.713, 10.642], [0.234, 6.935, 2.13], [9.395, 4.308, 10.234], [1.028, 5.428, 8.127], [3.448, 1.051, 7.539], [10.439, 3.14, 4.753], [8.093, 2.604, 8.854], [0.028, 9.074, 9.263], [2.193, 3.334, 6.233], [6.672, 6.8, 5.412], [10.533, 6.812, 10.468], [8.283, 1.828, 6.185], [4.441, 5.86, 9.052], [4.524, 8.672, 8.448], [8.045, 8.098, 2.777], [3.966, 0.844, 4.765], [3.184, 6.304, 1.663], [0.654, 0.191, 0.573], [9.663, 10.711, 4.389], [7.682, 6.982, 0.406], [2.109, 8.718, 1.013], [3.269, 0.109, 10.127], [3.282, 10.686, 2.55], [6.896, 4.836, 9.878], [7.79, 0.961, 3.314], [3.473, 8.861, 5.069], [6.276, 9.876, 4.656], [7.203, 5.151, 7.436], [5.526, 4.572, 3.962], [3.754, 6.358, 4.218], [9.195, 5.869, 5.134], [7.169, 7.975, 7.716], [10.437, 2.657, 1.042], [8.135, 9.785, 9.517], [8.518, 0.774, 0.624], [1.591, 2.89, 9.321], [10.046, 1.246, 9.47], [6.01, 6.318, 2.074], [6.817, 10.047, 2.007], [0.444, 4.524, 2.954], [1.831, 1.889, 4.204], [1.455, 5.552, 5.242], [5.925, 0.102, 8.209], [4.918, 4.288, 6.685], [5.205, 4.265, 1.167], [2.063, 7.209, 9.676], [8.582, 8.658, 5.286], [9.318, 6.233, 8.146], [2.61, 1.993, 1.323], [1.525, 4.829, 0.496], [10.086, 8.01, 6.962], [9.599, 9.004, 0.991], [8.647, 5.441, 2.072], [9.978, 3.617, 7.562], [9.71, 10.655, 7.09], [4.878, 8.513, 2.633], [1.321, 10.43, 5.907], [8.151, 3.437, 3.769], [5.339, 1.744, 2.563], [0.627, 1.736, 7.125], [0.797, 8.221, 4.795], [3.871, 6.678, 6.622], [7.491, 3.022, 1.022], [4.797, 2.923, 9.122]], "Ta": [[5.555, 4.537, 8.47], [8.328, 7.029, 6.503], [2.272, 7.299, 5.402], [4.579, 1.043, 9.155], [3.583, 1.839, 3.042], [1.618, 6.859, 0.813], [6.452, 9.205, 8.916], [9.85, 10.246, 10.379], [6.473, 8.132, 1.52], [5.177, 5.689, 5.401], [8.987, 1.855, 4.539], [4.492, 9.812, 3.932], [7.937, 9.768, 3.763], [2.234, 1.222, 6.115], [9.431, 4.784, 3.639], [0.255, 7.225, 8.549]], "Ti": [[8.91, 2.52, 10.631], [8.626, 4.472, 8.61], [9.584, 1.588, 7.702], [2.322, 10.474, 0.853], [4.481, 5.291, 2.503], [6.926, 4.908, 0.931], [9.433, 7.189, 1.152], [3.448, 7.317, 8.342], [10.436, 9.527, 5.828], [1.048, 3.687, 7.738], [6.828, 1.157, 1.399]]}}, "run_times": ["melt and quench on the learned potential PET-MAD-S 1.6 (with VASP's single points, to correct its pressure), 6 runs (96 to 103 atoms): 3,369 to 5,015 s each on 4 vCPUs (Intel Xeon).", "r²SCAN+rVV10 relaxation in VASP, 6 runs (96 to 103 atoms): 399 to 3,078 s each on 16 vCPUs (AMD EPYC, Intel Xeon).", "r²SCAN response to a field in VASP, 4 runs (96 to 103 atoms): 2,016 to 3,392 s each on 16 vCPUs (AMD EPYC).", "r²SCAN+rVV10 force constants in VASP, 4 runs (96 to 103 atoms): 586 to 1,023 s each on 16 vCPUs (AMD EPYC, Intel Xeon).", "r²SCAN+rVV10 elastic constants in VASP, 6 runs (96 to 103 atoms): 997 to 1,736 s each on 16 vCPUs (AMD EPYC).", "HSE06 levels in VASP, 4 runs (96 to 103 atoms): 179 to 369 s each on 16 vCPUs (AMD EPYC, Intel Xeon).", "r²SCAN optical spectrum in VASP, 4 runs (96 to 103 atoms): 664 to 1,033 s each on 16 vCPUs (AMD EPYC, Intel Xeon).", "r²SCAN response to a field in VASP (again, by damped steps, as the Born charges had missed their sum rule) (103 atoms): 5,090 s on 16 vCPUs (AMD EPYC)."]}